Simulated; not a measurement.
{"formula": "SrZnOTe", "space_group": "P6_3mc", "property": "Seebeck coefficient against doping and temperature", "of": {"carriers": "electrons"}, "method": {"name": "Boltzmann equation at a constant relaxation time, on HSE06's bands with spin–orbit coupling, as our own script fitted them to its levels and r²SCAN's", "program": "The DFT code and BoltzTraP2 26.3.1", "known_error": "In our only tests with gaps over 1 eV in r²SCAN, on three oxides and TiCoSb, whose gaps reach 2.2 eV, it fell short of all 14 measured coefficients, typically by a third. Our checks add no k-points between the lines that a note describes, so a value can occasionally be off by several times what they show, above all where many bands cross near an edge, as in a supercell."}, "notes": ["Each mass is that of one parabolic band with as many electrons and the same conductivity or Seebeck coefficient.", "The values without an axis are for grains of all orientations side by side.", "While one sign of carrier conducts, the coefficient depends on how the relaxation time changes with energy, and not on its length. The second set of values has scattering in proportion to the density of states, which in doped crystals missed measurements by more, nearly always falling short, and sometimes had the wrong sign.", "Doping only moves the Fermi level in the static crystal's bands, which is crude at 10²¹ per cm³. Phonon drag and polarons are left out, and whether the crystal can be so doped or so heated isn't calculated.", "The remaining notes are on the crystal's structure and ground state.", "The gap of an oxide of Zn, Cd, In or tetravalent Sn in r²SCAN is often half the real one.", "With spin–orbit coupling a gap in r²SCAN is usually too narrow, so it needn't be nearer the real one than the gap without."], "caution": "Some of these results are doubtful; see the notes after them.", "structure": {"cell": {"a": 4.185, "c": 12.374}, "sites": [["Sr", "2b", "1/3", "2/3", 0], ["Zn", "2a", 0, 0, 0.1993], ["O", "2a", 0, 0, 0.0463], ["Te", "2b", "1/3", "2/3", 0.2878]], "relaxed_in": "r²SCAN", "starting_structure": "a calculated one, made by putting other elements into a structure from the Materials Project or the Crystallography Open Database and relaxing it with the learned potential PET-OMat"}, "values": {"net_doping_per_cm3": [1e+18, 1e+19, 1e+20, 1e+21], "seebeck_coefficient_microvolt_per_K": {"300 K": [-301, -126, -41, null], "600 K": [-397, -210, -112, null], "900 K": [-490, -302, -186, null]}, "seebeck_coefficient_with_scattering_by_density_of_states_microvolt_per_K": {"300 K": [-256, -88, -5, null], "600 K": [-339, -152, -14, null], "900 K": [-395, -203, -44, null]}, "seebeck_coefficient_by_axis_microvolt_per_K": {"a": {"300 K": [-300, -125, -43, null], "600 K": [-397, -210, -127, null], "900 K": [-502, -316, -208, null]}, "c": {"300 K": [-302, -128, -37, null], "600 K": [-397, -209, -79, null], "900 K": [-465, -274, -125, null]}}, "conductivity_over_relaxation_time_1e18_per_ohm_m_s": {"300 K": [0.12, 1.2, 9.4, null], "600 K": [0.11, 1.1, 9.0, null], "900 K": [0.1, 0.98, 8.3, null]}, "conductivity_over_relaxation_time_by_axis_1e18_per_ohm_m_s": {"a": {"300 K": [0.12, 1.2, 9.2, null], "600 K": [0.11, 1.1, 9.3, null], "900 K": [0.1, 1.0, 9.1, null]}, "c": {"300 K": [0.12, 1.1, 9.8, null], "600 K": [0.11, 1.1, 8.5, null], "900 K": [0.094, 0.91, 6.8, null]}}, "fermi_level_above_the_conduction_band_bottom_eV": {"300 K": [-0.02, 0.06, 0.3, null], "600 K": [-0.11, 0.03, 0.27, null], "900 K": [-0.22, -0.03, 0.21, null]}, "conductivity_mass_in_electron_masses": {"300 K": [0.23, 0.24, 0.3, null], "600 K": [0.25, 0.26, 0.31, null], "900 K": [0.28, 0.29, 0.34, null]}, "seebeck_mass_in_electron_masses": {"300 K": [0.22, 0.22, 0.29, null], "600 K": [0.24, 0.24, 0.45, null], "900 K": [0.33, 0.35, 0.61, null]}, "highest_power_factor_over_relaxation_time_1e10_W_per_m_K2_s": {"300 K": 19, "600 K": 53, "900 K": 87}, "doping_at_that_power_factor_per_cm3": {"300 K": 6e+20, "600 K": 8e+20, "900 K": 9e+20}, "seebeck_coefficient_at_that_power_factor_microvolt_per_K": {"300 K": -64, "600 K": -103, "900 K": -125}, "with_a_coefficient_of_at_least_100_microvolt_per_K": {"highest_power_factor_over_relaxation_time_1e10_W_per_m_K2_s": {"300 K": 1.9}, "doping_at_that_power_factor_per_cm3": {"300 K": 9e+18}, "seebeck_coefficient_at_that_power_factor_microvolt_per_K": {"300 K": -133}}, "gap_of_these_bands_eV": 2.61}, "ground_state": {"method": "r²SCAN", "program": "dft", "energy_above_hull_meV_per_atom": 12, "magnetic_order": "none"}, "notes_on_the_results": {"notes": ["The bands are r²SCAN's, corrected by a fit to HSE06's own levels at 39 k-points. Near the edges the fit misses a point that is left out of it by about 1 meV, on average.", "The bands have a gap of 2.61 eV, against a gap of 2.23 eV in r²SCAN with spin–orbit coupling.", "The sums count the calculated bands' states within 1.2 eV of the band edges, with BoltzTraP2's limit on the Fermi function's argument (fd._FD_XMAX) set to 60. For the second set, our script finds the mean squared velocity at each energy in bins of 0.005 meV, on up to eight randomly shifted k-meshes.", "BoltzTraP2 interpolated the bands from 143 k-points that symmetry leaves distinct, and misses further points near the edges by about 1 meV. The crystal's lattice planes lie up to 12.4 Å apart, so each k-point near a band edge was put on a line of 12 across the zone, at right angles to those planes. As a check, the sums were repeated with lines of half as many, and with a Fourier series that is smoother from one line to the next, each time with other random shifts. That changes the given tables of Seebeck coefficients and conductivities by 1% or less, with a coefficient's size taken as at least 86 μV/K and at most 500.", "A null Seebeck coefficient at one doping is where the Fermi level would lie over 0.5 eV beyond the gap, which wasn't calculated.", "The highest power factor is sought among the dopings of 10¹⁷ to 10²¹ per cm³ that give the coefficient the carriers' own sign, and leave the Fermi level within 0.5 eV of the gap. At 300, 600 and 900 K it is still rising at one of those limits. At 300 K its coefficient is under 100 μV/K in size, so the carriers' own conduction of heat would leave a poor thermoelectric."]}, "run_times": {"this_property": ["r²SCAN+SOC single point with band energies, 3 runs (8 atoms, 72 k-points): from 10 s (bands at 17 k-points) to 30 s (bands at 59 k-points) on 16 vCPUs (Intel Xeon), summing to 61 s.", "r²SCAN+SOC single point with band energies (8 atoms, 72 k-points, bands at 8 k-points): 25 s on 4 vCPUs (Intel Xeon).", "Gaussian-process model of a hybrid's correction to the bands, 3 runs: 1 s each on 4 vCPUs (AMD EPYC), summing to 3 s.", "HSE06+SOC single point with band energies, 2 runs (8 atoms, 32 k-points, light settings): 3.3 min (bands at 13 k-points) and 4.7 min (bands at 18 k-points) on 16 vCPUs (Intel Xeon).", "r²SCAN+SOC single point with band energies (8 atoms, 72 k-points, bands at 77 k-points): 39 s on 16 vCPUs (Intel Xeon).", "BoltzTraP2, band interpolation and Boltzmann transport, 3 runs (8 atoms, 14 bands): from 29 s to 34 s (both of those: 143 irreducible k-points) on 4 vCPUs (AMD EPYC), summing to 95 s.", "Together these used 2.7 vCPU-hours."]}}